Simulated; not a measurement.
{"formula": "LaMgNi4", "space_group": "F-43m", "property": "magnetic ground state among collinear orders", "method": {"name": "r²SCAN", "program": "dft", "known_error": "On metals of V to Ni other than oxides and halides in our tests, it told rightly whether a magnet has a net moment or is an antiferromagnet in 82 of 96, made strong magnets' net moments 14% too large on average, and gave moments to 13 of 22 that have no magnetic order."}, "notes": ["The moments are spins alone, and a site's is that within a sphere whose radius is about 0.4 of its atom's shortest bond.", "Moments that are too large can reverse the polarisation's sign, as they do in iron.", "In our tests r²SCAN made most magnetic metals' net moments too large, a few by over half. A weak moment can be several times too large, and even a large one may not be real."], "caution": "Some of these results are doubtful; see the notes after them.", "structure": {"cell": {"a": 7.08}, "sites": [["La", "4a", 0, 0, 0], ["Mg", "4c", 0.25, 0.25, 0.25], ["Ni", "16e", 0.6231, 0.6231, 0.6231]], "relaxed_in": "r²SCAN", "starting_structure": "a calculated one from the Materials Project"}, "values": {"magnetic_order": "ferromagnetic", "kind_of_order_is_decided_in_this_method": false, "net_moment_μB_per_formula_unit": 0.72, "magnetisation_T": 0.094, "site_moments_μB": {"La": -0.05, "Ni": 0.24}, "spin_polarisation_at_fermi_level_percent": -59, "list_of_orders": [{"order": "parallel spins", "energy_meV_per_magnetic_atom": 0}, {"order": "no moments", "energy_meV_per_magnetic_atom": 6.3}]}, "ground_state": {"method": "r²SCAN", "program": "dft", "energy_above_hull_meV_per_atom": 0}, "notes_on_the_results": {"notes": ["By their coarse meshes of k-points, the list's energies can be several meV off.", "The polarisation is averaged over about 0.1 eV, and is negative since it favours the minority spin.", "The magnetic order is undecided, since the lowest states are too close to rank with confidence. One of them has no moments, and the values are for another. DFT often gives a metal weak moments that the real one lacks, so this one's may not be real.", "This is the lowest state found from seven collinear starts. The list's distances and energies, per Ni, are from rougher runs with fewer k-points, on the structure relaxed from parallel spins. With the full k-points, and relaxed only where that promised a gain, the best other state lies 3.8 meV per Ni higher."]}}